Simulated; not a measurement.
{"formula": "Hf3TaC2As2", "space_group": "P3m1", "property": "electric field gradients and quadrupole couplings", "method": {"name": "r²SCAN", "program": "dft", "known_error": "In our tests on 74 crystals, 83 quadrupole couplings of various elements lay typically 10% from the measured ones, and within 25% four times in five, though small ones can be far off."}, "notes": ["The gradients are for atoms at rest. Vzz is the tensor's principal value of largest size. A coupling is the size of eQVzz/h, for the isotope's tabulated quadrupole moment Q (Stone, IAEA, INDC(NDS)-0833, 2021). A site's number counts its element's sites in the structure's order.", "Spin–orbit coupling is left out, which can move the gradients at and beside Hf and Ta. In our tests it moved some heavy elements' by next to nothing, and Bi's in Bi₂Se₃ by over half."], "caution": "Some of these results are doubtful; see the notes after them.", "structure": {"cell": {"a": 3.399, "c": 12.257}, "sites": [["Hf", "1a", 0, 0, 0], ["Hf", "1a", 0, 0, 0.3056], ["Hf", "1b", "1/3", "2/3", 0.5068], ["Ta", "1b", "1/3", "2/3", 0.8079], ["C", "1c", "2/3", "1/3", 0.4063], ["C", "1c", "2/3", "1/3", 0.9001], ["As", "1a", 0, 0, 0.6629], ["As", "1b", "1/3", "2/3", 0.1527]], "relaxed_in": "r²SCAN", "starting_structure": "a calculated one from the Open Quantum Materials Database"}, "values": {"sites": {"Hf1": {"Vzz_1e21_V_per_m2": 0.14, "asymmetry": 0.0, "isotope": "177Hf", "quadrupole_coupling_size_MHz": 11.5, "highest_NQR_line_MHz": 2.46}, "Hf2": {"Vzz_1e21_V_per_m2": -1.02, "asymmetry": 0.0, "isotope": "177Hf", "quadrupole_coupling_size_MHz": 82.8, "highest_NQR_line_MHz": 17.8}, "Hf3": {"Vzz_1e21_V_per_m2": 1.3, "asymmetry": 0.0, "isotope": "177Hf", "quadrupole_coupling_size_MHz": 106, "highest_NQR_line_MHz": 22.6}, "Ta": {"Vzz_1e21_V_per_m2": -6.0, "asymmetry": 0.0, "isotope": "181Ta", "quadrupole_coupling_size_MHz": 460, "highest_NQR_line_MHz": 98.5}, "C1": {"Vzz_1e21_V_per_m2": 0.19, "asymmetry": 0.0}, "C2": {"Vzz_1e21_V_per_m2": 0.01}, "As1": {"Vzz_1e21_V_per_m2": -2.69, "asymmetry": 0.0, "Vzz_axis": "along c", "isotope": "75As", "quadrupole_coupling_size_MHz": 20.3, "highest_NQR_line_MHz": 10.1}, "As2": {"Vzz_1e21_V_per_m2": -1.33, "asymmetry": 0.0, "Vzz_axis": "along c", "isotope": "75As", "quadrupole_coupling_size_MHz": 10.0, "highest_NQR_line_MHz": 5.02}}}, "ground_state": {"method": "r²SCAN", "program": "dft", "energy_above_hull_meV_per_atom": 31, "magnetic_order": "none"}, "notes_on_the_results": {"notes": ["By Löwdin's projections, As1's p orbital along the axis of Vzz holds 1.31 electrons, and the two across it 1.24 each on average; As2's p orbital along the axis of Vzz holds 1.32 electrons, and the two across it 1.26 each on average. These counts move charge from anions to cations, so they compare only between sites with like neighbours, and to about 0.03 electron. In our tests an imbalance of under 0.2 electron followed the gradient poorly.", "At Hf1, Hf2, Hf3, Ta, C1 and C2, a coarser mesh of k-points may change the gradient by up to a quarter, or by 0.04 × 10²¹ V/m² where it is small.", "At C2 the asymmetry comes out as 0.00. Only Vzz is given as a value, and it shows only that the gradient is near zero, since in a metal so small a one may be mostly the k-mesh's noise."]}, "run_times": {"this_property": ["r²SCAN single point with electric field gradients, 2 runs (8 atoms): 25 s (1,800 k-points) and 38 s (4,032 k-points) on 16 vCPUs (AMD EPYC).", "r²SCAN single point (8 atoms, 900 k-points): 31 s on 4 vCPUs (AMD EPYC).", "Together these used 19 vCPU-minutes."]}}